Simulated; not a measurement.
{"formula": "ErMoC2", "space_group": "Pnma", "property": "plasma frequency and Fermi velocity", "method": {"name": "r²SCAN", "program": "Our DFT code and BoltzTraP2 26.3.1", "known_error": "In our tests on 28 metals, its plasma frequencies missed the measured ones by 13% in the median and were mostly too high, most of all in the magnets Fe and FeSn, at 1.7 and 2.6 times the measured."}, "notes": ["BoltzTraP2 interpolated the bands from 460 irreducible k-points. The sums over the Fermi surface are at 300 K, without spin–orbit coupling. The plasma frequency is Drude's, unscreened. All electrons are taken to have one mean free path λ, which isn't calculated. Correlations that make electrons heavier are left out.", "The remaining notes are on the crystal's structure and ground state.", "Er is calculated as trivalent, with its 4f electrons held in the core, so their moment and levels are left out. Its PAW file is pslibrary's, regenerated with an added f projector that was set by agreement with VASP."], "values": {"plasma_frequency_eV": 3.34, "rms_fermi_velocity_1e5_m_per_s": 4.07, "resistivity_times_mean_free_path_1e-16_ohm_m2": 19.8, "lowest_plasma_frequency_eV": 2.76, "highest_plasma_frequency_eV": 3.94, "resistivity_times_mean_free_path_along_best_axis_1e-16_ohm_m2": 15.4, "resistivity_times_mean_free_path_along_worst_axis_1e-16_ohm_m2": 26.9}, "structure": {"cell": {"a": 5.665, "b": 3.349, "c": 10.711}, "sites": [["Er", "4c", 0.087, 0.25, 0.1376], ["Mo", "4c", 0.3994, 0.25, 0.8898], ["C", "4c", 0.1575, 0.25, 0.7529], ["C", "4c", 0.2264, 0.25, 0.4847]], "relaxed_in": "r²SCAN", "starting_structure": "a calculated one from the Materials Project"}, "ground_state": {"method": "r²SCAN", "program": "our DFT code", "energy_above_hull_meV_per_atom": 21, "magnetic_order_without_4f_moments": "none"}, "notes_on_the_results": {"notes": ["The plasma frequency is 3.94 eV along b, 3.22 along c and 2.76 along a, with a root mean square of 3.34. On their own k-mesh, these sums have 0.33 states per eV and atom at the Fermi level.", "The resistivity times λ is 15.4 × 10⁻¹⁶ Ω m² along b, 20.2 along c and 26.9 along a, with a harmonic mean of 19.8."]}, "run_times": {"this_property": ["Our DFT code, r²SCAN single point with band energies, 5 runs (16 atoms, 240 k-points): from 12 s (bands at 78 k-points) to 23 s (bands at 320 k-points) on 16 vCPUs (AMD EPYC), summing to 85 s.", "BoltzTraP2, band interpolation and Boltzmann transport, 3 runs (16 atoms, 6 bands): from 3 s (78 irreducible k-points) to 5 s (460 irreducible k-points) on 4 vCPUs (Intel Xeon), summing to 11 s.", "Together these used 23 vCPU-minutes."]}}